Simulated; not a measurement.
{"formula": "MoO3", "space_group": "Pna2_1", "property": "lattice thermal conductivity", "of": {"temperature_K": 600}, "method": {"name": "the phonons' Boltzmann equation with three-phonon, four-phonon and isotope scattering, and wave-like tunnelling between branches, on forces from r²SCAN", "program": "The DFT code, phono3py 4.13 and FourPhonon 1.3, with our own scripts for the force constants", "known_error": "In our test of r²SCAN near 300 K on 7 crystals with such strongly damped phonons, it was typically a factor of 1.4 from the measured value, and mostly too low."}, "notes": ["The conductivity is a mean over directions, for the perfect lattice as it is at 0 K, whether or not that survives to this temperature.", "The force constants were fitted to the forces in 86 randomly displaced supercells, with Born charges found by perturbation theory with r²SCAN.", "The strongest bonds set the cubic forces' share, which says little of a loosely held atom.", "The carriers' medians are weighted by the heat that each mode carries, and that of the free path needn't be the product of the other two. These medians follow whichever modes still carry the heat, so more scattering can raise them.", "Branches are counted from the lowest at each wavevector.", "The phonons' mesh has 441 wavevectors, and a listed mode's share of the heat is that of all its equivalent wavevectors together. The modes nearest Γ also stand for the longer waves that the mesh misses, so their shares, and those of the lowest frequencies, depend on the mesh. The four-phonon rates are sampled at random, so the lifetime and share of a mode that is scattered mostly that way can be far off.", "Tunnelling between branches is in the conductivity, and is left out of the shares of the heat and of the medians.", "The grains' walls are taken to scatter every phonon. The values by axis within one grain have the bulk crystal's tunnelling.", "An element's sites are numbered in the order in which the structure lists them.", "Wavevectors q are in the reciprocal axes of the conventional cell.", "The remaining notes are on the crystal's structure and ground state.", "The gap in r²SCAN is typically 20 to 30% too narrow, by our tests."], "caution": "Some of these results are doubtful; see the notes after them.", "values": {"conductivity_W_per_m_K": 2.9, "conductivity_by_axis_W_per_m_K": {"a": 2.4, "b": 2.1, "c": 4.2}, "isotopically_pure_conductivity_W_per_m_K": 2.9, "conductivity_in_100_nm_grains_W_per_m_K": 2.8, "conductivity_by_axis_within_one_100_nm_grain_W_per_m_K": {"a": 2.3, "b": 2.0, "c": 4.0}, "frequency_below_which_heat_is_carried_in_100_nm_grains_cm-1": {"50%": 134, "90%": 720}, "percent_of_heat_by_the_lowest_three_branches_in_100_nm_grains": 37, "lattice_thermal_diffusivity_mm2_per_s": 1.1, "isochoric_heat_capacity_MJ_per_m3_K": 2.75, "heat_carriers": {"median_free_path_nm": 2.0, "median_speed_km_per_s": 2.9, "median_lifetime_ps": 0.69, "percent_of_heat_capacity_that_carries_half_the_heat": 7.5}, "frequency_below_which_heat_is_carried_cm-1": {"50%": 118, "90%": 704}, "percent_of_heat_by_frequency_cm-1": {"0 to 100": 42, "100 to 200": 20, "200 to 300": 7, "300 to 400": 7, "400 to 500": 2, "500 to 600": 3, "600 to 700": 8, "700 to 800": 3, "800 to 900": 6, "over 900": 1}, "percent_of_heat_by_branch": {"1": 13, "2": 17, "3": 10, "4": 5, "5": 3, "6": 3, "7 to 48": 49}, "modes_that_carry_the_most_heat": [{"branch": 2, "at": "q = (0, 0, 1/7)", "equivalent_wavevectors": 2, "frequency_cm-1": 23, "speed_km_per_s": 3.3, "lifetime_ps": 35, "percent_of_heat": 2.6}, {"branch": 2, "at": "q = (0, 1/9, 0)", "equivalent_wavevectors": 2, "frequency_cm-1": 24, "speed_km_per_s": 3.7, "lifetime_ps": 16, "percent_of_heat": 1.6}, {"branch": 1, "at": "q = (1/7, 1/9, 1/7)", "equivalent_wavevectors": 8, "frequency_cm-1": 36, "speed_km_per_s": 2.8, "lifetime_ps": 6.0, "percent_of_heat": 1.2}, {"branch": 3, "at": "q = (0, 1/9, 1/7)", "equivalent_wavevectors": 4, "frequency_cm-1": 49, "speed_km_per_s": 4.9, "lifetime_ps": 3.6, "percent_of_heat": 1.1}, {"branch": 1, "at": "q = (1/7, 1/9, 0)", "equivalent_wavevectors": 4, "frequency_cm-1": 28, "speed_km_per_s": 2.7, "lifetime_ps": 9.8, "percent_of_heat": 1.0}, {"branch": 2, "at": "q = (1/7, 1/9, 0)", "equivalent_wavevectors": 4, "frequency_cm-1": 37, "speed_km_per_s": 3.1, "lifetime_ps": 6.7, "percent_of_heat": 1.0}, {"branch": 3, "at": "q = (0, 0, 1/7)", "equivalent_wavevectors": 2, "frequency_cm-1": 38, "speed_km_per_s": 5.5, "lifetime_ps": 3.9, "percent_of_heat": 0.8}, {"branch": 3, "at": "q = (1/7, 1/9, 1/7)", "equivalent_wavevectors": 8, "frequency_cm-1": 59, "speed_km_per_s": 4.2, "lifetime_ps": 1.6, "percent_of_heat": 0.7}], "heat_capacity_weighted_anharmonic_linewidth_percent_of_frequency": 5.0, "cubic_forces_at_classical_thermal_displacements_percent_of_harmonic": 19, "four_phonon_percent_of_heat_carrying_phonons_scattering": 21, "tunnelling_percent_of_conductivity": 27}, "structure": {"cell": {"a": 5.587, "b": 5.423, "c": 7.164}, "sites": [["Mo", "4a", 0.0834, 0.006, 0], ["O", "4a", 0.0083, 0.9309, 0.2479], ["O", "4a", 0.1987, 0.2867, 0.4594], ["O", "4a", 0.2512, 0.7711, 0.5362]], "relaxed_in": "r²SCAN", "starting_structure": "a calculated one from the Alexandria database"}, "ground_state": {"method": "r²SCAN", "program": "dft", "energy_above_hull_meV_per_atom": 0, "magnetic_order": "none"}, "notes_on_the_results": {"notes": ["The conductivity would be 23% higher without four-phonon scattering, and 3% lower in the relaxation-time approximation.", "Our own correction for the longest sound waves, which phono3py's mesh samples poorly, gives 4% of the conductivity.", "Tunnelling isn't calculated again for the mean values without four-phonon scattering, with one isotope of each element and in grains, but is held at 0.79 W/(m K).", "By the fitted force constants, the lowest optical mode at Γ is 56 cm⁻¹, with 89% of its kinetic energy on O (48% on O2 and 37% on O3) and 11% on Mo; and the lowest mode of the waves that double the cell, at q = (0, 0, 1/2), is 54 cm⁻¹, with 65% of its kinetic energy on O (35% on O2 and 24% on O3) and 35% on Mo.", "At 600 K its phonons are strongly damped. Heat then also shifts their frequencies, which is left out, and can change the value by a third or more.", "A separate calculation of its harmonic spectrum, by frozen waves, found no imaginary mode at its own wavevectors."]}, "run_times": {"this_property": ["Drawing of randomly displaced supercells: 2 s on 4 vCPUs (AMD EPYC).", "r²SCAN single point, 60 runs: from 8 s (80 atoms, 4 k-points) to 20 s (80 atoms, 2×2×2 k-mesh) on 16 vCPUs (AMD EPYC), summing to 12 min.", "r²SCAN single point, 30 runs: from 17 s to 84 s (both of those: 64 atoms, 4 k-points) on 4 vCPUs, summing to 14 min.", "r²SCAN DFPT permittivity and Born charges with their ground state (16 atoms, 72 k-points, further k-points of its own for the field's response): 15 s on 16 vCPUs (AMD EPYC).", "phono3py and FourPhonon, phonon Boltzmann transport with three-phonon scattering and randomly sampled four-phonon processes, after a fit of force constants to given forces (16 atoms, 441 three-phonon q-points): 3.5 min on 16 vCPUs (AMD EPYC).", "Together these used 5.2 vCPU-hours."]}}